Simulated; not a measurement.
{"formula": "CuInSn", "space_group": "F-43m", "property": "phonon-limited electrical resistivity", "method": {"name": "Harmonic phonons and their coupling to the electrons by linear response in r²SCAN, without spin–orbit coupling, and then the Boltzmann equation, whose result our own script scales to the converged plasma energy", "program": "dft", "known_error": "In our tests it gave 0.35 to 1.6 times the measured resistivities of 37 compounds, and typically 0.85 times."}, "notes": ["The mesh of phonons stands for a supercell 13 Å wide. The electrons' smearing of 0.4 eV, with which the phonons were calculated, can hide a weak charge-density wave. For the sums over the Fermi surface, the phonons and their coupling were interpolated onto a much denser mesh.", "The wire is a square one along an edge of the cubic cell, whose walls scatter every electron diffusely. Wires in other directions may differ: in our two tests on cubic metals, they gave up to 7% more in NiAl, and about twice as much in ReO₃.", "In our tests on 20 superconductors, λ in r²SCAN was typically 1.5 times the value inferred from experiment.", "The remaining notes are on the crystal's structure and ground state.", "r²SCAN puts grey tin, the reference for Sn, about 0.1 eV per atom too far below white tin, the metal (against the real difference in Mehl et al., arXiv:2010.07168). So a metal's formation energy can be about 0.1 eV too high for each Sn atom, as our fit to measured intermetallics also finds, with a wide scatter. That changes its energy above the hull only where elemental Sn is a competing phase."], "caution": "Some of these results are doubtful; see the notes after them.", "structure": {"cell": {"a": 6.35}, "sites": [["Cu", "4a", 0, 0, 0], ["In", "4c", 0.25, 0.25, 0.25], ["Sn", "4d", 0.75, 0.75, 0.75]], "relaxed_in": "r²SCAN", "starting_structure": "a calculated one from the Alexandria database"}, "values": {"resistivity_300K_microohm_cm": 8.0, "resistivity_rise_300K_percent_per_K": 0.35, "resistivity_77K_microohm_cm": 1.6, "resistivity_of_8nm_wire_along_best_of_three_axes_300K_microohm_cm": 17, "current_weighted_mean_free_path_300K_nm": 14, "drude_lifetime_300K_fs": 10, "electronic_thermal_conductivity_by_wiedemann_franz_300K_W_per_m_K": 92, "plasma_energy_eV": 7.6, "root_mean_square_fermi_speed_1e6_m_per_s": 1.18, "states_of_both_spins_at_fermi_level_per_eV_per_atom": 0.34, "electron_phonon_coupling_lambda": 0.41, "transport_electron_phonon_coupling": 0.4, "phonon_energy_below_which_half_of_the_transport_coupling_lies_meV": 12, "phonon_energy_below_which_half_of_the_resistivity_at_77K_lies_meV": 11}, "ground_state": {"method": "r²SCAN", "program": "dft", "energy_above_hull_meV_per_atom": 26, "magnetic_order": "none"}, "notes_on_the_results": {"notes": ["In μΩ cm, the resistivity is 1207 times the transport coupling, λ_tr, over the square of the plasma energy in eV, times 0.98 for how fully 300 K excites the phonons, and times 0.99 for the rest: the current favours the states that scatter least, and the bands change within kT of the Fermi level. The rise with temperature and the value at 77 K are by Ziman's formula, which at 77 K lay 10 to 80% above the full Boltzmann equation in our tests.", "The mean free path isn't scaled to the converged plasma energy, and its convergence with the mesh for the Fermi surface wasn't checked. With an eighth of the points on the mesh for the Fermi surface, the resistivity comes out within 1%, and the wire's differs by under 1%. The full mesh's density of states is within 3% of the converged one. The phonons' own mesh wasn't refined. The phonons were calculated directly at none of the wavevectors that would double the primitive cell, so an instability there could be missed."]}, "run_times": {"this_property": ["r²SCAN single point (3 atoms, 5×5×5 k-mesh): 2 s on 4 vCPUs (AMD EPYC).", "r²SCAN relaxation, 2 runs (3 atoms, 4 steps): 4 s (9×9×9 k-mesh) and 10 s (15×15×15 k-mesh) on 4 vCPUs (AMD EPYC).", "r²SCAN DFPT electron–phonon coupling with its ground state, Boltzmann resistivity and Eliashberg equations (3 atoms, 9×9×9 k-mesh, 3×3×3 q-mesh, 22×22×22 fine k- and q-mesh): 2.9 min on 16 vCPUs (AMD EPYC).", "Together these used 47 vCPU-minutes."]}}